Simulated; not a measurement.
{"formula": "K2PdBr2Cl4", "space_group": "I4/mmm", "property": "orbital make-up of the electronic states", "method": {"name": "r²SCAN+rVV10, with Löwdin's projections of the states", "program": "our DFT code", "known_error": "In our tests on 61 crystals, our DFT code and VASP agreed within 0.05 eV on a centre and 1 point on a share nine times in ten, but another choice of orbitals often changes a share by 10 to 60% of itself, and typically moves a centre by 0.1 eV, or by 0.3 for an early metal's d and 0.7 for a metal's p."}, "notes": ["Our DFT code projects the states on free atoms' orbitals, made orthogonal by Löwdin's method, and our own script averages over energy, so counts and shares are approximate.", "A shell's centre is the mean energy of the middle 80% of its filled states, over all its element's atoms, and its marks are the means around their 10% and 90% points. Its count includes its share of the bonds, so a formally empty shell has one too.", "Energies are from the valence-band top, and states are counted down to −12 eV, or −17 for K 3p, Br 4p and Cl 3p. A shell may have gaps between its marks, so its centre is a mean and needn't be a level. Weight in a distant band can pull a mark far out, and the centre too.", "The shares of the highest filled and the lowest empty state are means over any states that are degenerate with them. Those within 0.3 eV can differ, since a flatter band nearby can outweigh that state.", "The rest of the states lies in shells that aren't named, such as most elements' outer s, or in no orbital, as between the atoms. Most metals' empty p shells aren't projected on, so their neighbours' counts and shares take in part of that weight.", "These states are calculated without spin–orbit coupling, which would split Br 4p."], "caution": "The crystal's structure or ground state is in some doubt; see the notes after the results.", "structure": {"cell": {"a": 6.951, "c": 9.818}, "sites": [["K", "4d", 0, 0.5, 0.25], ["Pd", "2a", 0, 0, 0], ["Br", "4e", 0, 0, 0.2516], ["Cl", "8h", 0.2366, 0.2366, 0]], "relaxed_in": "r²SCAN+rVV10", "starting_structure": "a calculated one from the Alexandria database"}, "values": {"filled_shells": {"K 3p": {"electrons_per_atom": 6.0, "centre_eV": -11.87, "lower_mark_eV": -11.9, "upper_mark_eV": -11.8}, "Pd 4d": {"electrons_per_atom": 8.3, "centre_eV": -3.66, "lower_mark_eV": -4.8, "upper_mark_eV": -1.0}, "Br 4p": {"electrons_per_atom": 5.4, "centre_eV": -1.42, "lower_mark_eV": -3.9, "upper_mark_eV": -0.4}, "Cl 3p": {"electrons_per_atom": 5.4, "centre_eV": -1.9, "lower_mark_eV": -4.3, "upper_mark_eV": -0.6}}, "shares_within_0.3_eV_of_the_valence_band_top_percent": {"Br 4p": 57, "Cl 3p": 43}, "shares_within_0.3_eV_of_the_conduction_band_bottom_percent": {"Pd 4d": 36, "Cl 3p": 30, "Br 4p": 28, "the rest": 6}, "shares_of_the_highest_filled_state_percent": {"Br 4p": 56, "Cl 3p": 43}, "shares_of_the_lowest_empty_state_percent": {"Br 4p": 43, "Pd 4d": 37, "Cl 3p": 14, "the rest": 6}}, "ground_state": {"method": "r²SCAN+rVV10", "program": "our DFT code", "energy_above_hull_meV_per_atom": 6, "magnetic_order": "none"}, "notes_on_the_results": {"notes": ["The highest energy at which K 3p holds most of the states is −11.78 eV, and the next band begins 6.65 eV above that.", "The remaining notes are on the crystal's structure and ground state.", "In our tests on compounds of Rh, Ir, Pd, Pt or Au with oxygen or a halogen, so narrow a gap in r²SCAN+rVV10 was typically 45 to 65% narrower than HSE06's, which may itself be too wide."]}, "run_times": {"this_property": ["Our DFT code, r²SCAN+rVV10 single point with density of states (9 atoms, 6×6×6 k-mesh, 11×11×11 k-mesh for the density of states): 21 s on 16 vCPUs (Intel Xeon)."]}}